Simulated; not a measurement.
{"step": "SiH3F* → SiH2F* + H*", "face": "NiSi(111)", "about": "Part of a network of reactions for the thermal atomic layer deposition of NiSi on itself. The slab was cut from the crystal at rev-vdW-DF2's lattice (a = 5.156, b = 3.364, c = 5.600 Å), and is 8.2 Å thick, with its lowest 57% of atoms held and Ni and Si outermost. In rev-vdW-DF2 it had the lowest surface energy, by only 1 to 3%, of 39 endings of 9 low-index faces that aren't polar, each in its smallest cell, at chemical potentials midway between those of the film's equilibria with its two neighbouring solids. In rev-vdW-DF2's tests of this slab with Cl, CO and an adatom, a finer k-mesh than the energies' moved an energy of adsorption by up to 0.01 eV (0.8%), a wider cell (where the site was the same) by 0.009 eV (0.7%), and more held layers by 0.03 eV (2.3%), where the percentages are of those energies' mean size.", "method": "Plane-wave PAW DFT in our DFT code. rev-vdW-DF2 made the structures and vibrations, from starts that learned potentials proposed, and r²SCAN+rVV10, optB88-vdW and RPBE are single points on those structures. optB88-vdW is close kin to rev-vdW-DF2, so their agreement shows little, and RPBE has no dispersion, so it binds large fragments too weakly. A star marks what is adsorbed. Each fragment is alone in its cell on a clean face, where a film that grows is crowded and rough. Energies are electronic, with no zero-point energy unless they say so. The slab is Ni42Si48, with its lowest 51 atoms held, in a cell of 1.16 nm² by 25 Å, with a dipole correction. Its k-mesh is 2×2 shifted for structures and 3×3 shifted for energies, which are extrapolated from a Gaussian smearing of 0.2 eV. Each energy had a search for lower electronic states. rev-vdW-DF2's also tested for a magnet, and the other methods have spin only where it found one. Wavenumbers are with the slab held still, so by the reduced mass the stretch of a bond to one of its atoms is too low, by up to about half where that atom is much the lighter. Reactants and products are each at their lowest found, and apart, from runs that aren't among those timed here. For a metal complex that any cycle doses, a whole silane, H2, O2, O3 and N2O, that is only among the forms in which it lands from the gas. Free molecules and solids were relaxed in rev-vdW-DF2 too, in cells and meshes of their own, and each method has one cutoff for them and the slab. Atoms count as bonded within 1.22 times the sum of their covalent radii plus 0.1 Å, and hollows of different stacking aren't told apart.", "search": "The learned potential PET-MAD began 18 scans and 40 guesses with the bonds half made, and refined the lowest, which it also tried at 24 other places. Another learned potential climbed from 32 copies of the lowest tops. DFT tried 5 of the lowest paths, and a lower one may exist. Moves between sites and conformers are taken to be faster than the step. One calculator jumped between all these structures, which is the likely cause of any warning on its trajectory's energy.", "known_errors": ["Against 15 barriers of small molecules on Ru, Rh, Ir and NiAl, derived from measurements (three are those of functionals that match molecular beams, one of them RPBE), the mean absolute error was 0.41 eV (46% of the mean size) in rev-vdW-DF2, 0.50 (55%) in r²SCAN+rVV10, 0.35 (39%) in optB88-vdW and 0.16 (18%) in RPBE. On average rev-vdW-DF2 put the 7 from the gas 0.56 eV (77%) too low, the 5 splittings on the surface 0.29 eV (31%) too low and the 3 recombinations 0.28 eV (22%) too high. In rev-vdW-DF2, 29 differences between them of over 0.2 eV (0.87 on average) were 58% off, and 86% had the right sign. So rev-vdW-DF2 missed our pass mark (0.2 eV and 25%, with differences under 50% off and 85% right in sign). RPBE met it. Trends between faces are barely tested. No measured case had a halogen, a precursor or a large ligand, or was on Mo or a silicide.", "A random 162 steps were searched again on PET-MAD alone, about three times as hard and from another seed. In rev-vdW-DF2 its top was over 0.1 eV lower (about 14% of a typical barrier) in 24, and that much higher in 11. Only 10 of the lower ones were converged saddles that lead to the products, and those were at most 0.5 eV lower.", "As a test of the program alone, VASP made r²SCAN+rVV10 single points on the same structures for 1099 steps of smaller fragments without spin. Its barriers differed from our DFT code's by a mean 0.004 eV (0.6% of their mean size), and by at most 0.03."], "outcome": "In DFT a rough band between a minimum of the reactants and one of the products showed no saddle above both, so the top is the highest minimum on it.", "top_above_the_reactants_eV": {"rev-vdW-DF2": 0.14, "r²SCAN+rVV10": 0.1, "optB88-vdW": 0.2, "RPBE": 0.21, "range": "0.11 eV, 68% of their mean size (0.10 eV without RPBE)"}, "top_above_the_free_molecule_eV": {"rev-vdW-DF2": -0.17, "r²SCAN+rVV10": -0.23, "optB88-vdW": -0.14, "RPBE": 0.34, "range": "0.57 eV, 259% of their mean size (0.09 eV without RPBE)", "signs": "differ, but only by RPBE's"}, "reaction_energy_eV": {"rev-vdW-DF2": -1.16, "r²SCAN+rVV10": -1.38, "optB88-vdW": -1.16, "RPBE": -1.16, "range": "0.22 eV, 18% of their mean size (0.22 eV without RPBE)", "signs": "agree"}, "rates": {"about": "By transition-state theory, at kT/h over the highest in free energy of the top and the two sides, with no tunnelling, diffusion or count of equivalent paths. Where two fragments meet, a constant is per site, and is to be multiplied by both coverages. The adsorbate's atoms vibrate harmonically on a rigid slab, with imaginary modes and those under 50 cm⁻¹ raised to that, which understates the entropy of what is loosely bound.", "°C": [200, 300, 400], "forward": {"rev-vdW-DF2_zero_point_change_to_the_top_eV": 0.0, "rev-vdW-DF2_prefactor_over_the_top_at_300_°C_per_s": "3.6e+12", "log10_rate_constant_per_s": {"rev-vdW-DF2": [11.0, 11.3, 11.5], "r²SCAN+rVV10": [11.4, 11.7, 11.8], "optB88-vdW": [10.3, 10.7, 11.1], "RPBE": [10.2, 10.6, 11.0], "range": [1.2, 1.1, 0.8], "range_without_RPBE": [1.1, 1.0, 0.7]}}, "backward": {"rev-vdW-DF2_zero_point_change_to_the_top_eV": 0.01, "rev-vdW-DF2_prefactor_over_the_top_at_300_°C_per_s": "3.0e+13", "log10_rate_constant_per_s": {"rev-vdW-DF2": [-0.5, 2.0, 3.7], "r²SCAN+rVV10": [-2.4, 0.4, 2.4], "optB88-vdW": [-1.2, 1.5, 3.3], "RPBE": [-1.4, 1.3, 3.2], "range": [1.9, 1.6, 1.3], "range_without_RPBE": [1.9, 1.6, 1.3]}}, "from_the_gas": {"about": "Of an ideal gas that is trapped at every collision, and then either leaves or takes this step, on 15 sites a nm².", "collisions_per_site_and_s_at_10_Pa": [11000.0, 10000.0, 9600.0], "log10_chance_per_collision": {"rev-vdW-DF2": [-1.1, -1.2, -1.2], "r²SCAN+rVV10": [-0.5, -0.7, -0.8], "optB88-vdW": [-1.4, -1.4, -1.4], "RPBE": [-6.5, -5.6, -5.0], "range": [6.0, 4.9, 4.2], "range_without_RPBE": [0.9, 0.7, 0.6]}}}, "in_rev-vdW-DF2": {"apart": {"SiH3F*": "no bond to the slab", "SiH2F*": "Si to 1 Si", "H*": "H to 1 Si"}, "along_the_path": {"before": {"eV_against_the_top_on_the_structures_mesh": 0.0, "parting_Si2–H3_Å": 1.49, "bonded": "Si to 1 Ni; H to 1 Ni"}, "top": {"eV_against_the_top_on_the_structures_mesh": 0.0, "parting_Si2–H3_Å": 1.49, "bonded": "Si to 1 Ni; H to 1 Ni"}, "after": {"eV_against_the_top_on_the_structures_mesh": -0.91, "parting_Si2–H3_Å": 3.21, "bonded": "Si to 1 Ni and 1 Si; H to 1 Si; H to 1 Ni"}}, "at_the_top": {"bonds_to_the_slab_Å": {"Si2–Ni(s)": [2.7], "H5–Ni(s)": [1.67]}, "own_bonds_Å": {"F1–Si2": 1.62, "Si2–H3": 1.49, "Si2–H4": 1.49, "Si2–H5": 1.58}, "bader_charge_e": -0.03, "bader_charges_e": {"F1": -0.85, "Si2": 2.72, "H3": -0.66, "H4": -0.65, "H5": -0.59}, "work_function_eV": {"clean": 4.92, "with_it": 5.03}, "d_band_centre_of_the_bonded_atoms_when_clean_eV": -2.02, "largest_move_of_a_slab_atom_Å": 0.18, "wavenumbers_cm-1": "20i 42 56 94 211 324 672 729 807 814 860 1247 1632 2119 2193", "structure_Å": "F1 0.00 0.00 3.74; Si2 0.18 -0.84 2.36; H3 1.59 -0.61 1.94; H4 -0.15 -2.26 2.64; H5 -1.02 -0.17 1.58; Ni(s) -0.88 -0.33 -0.07"}}, "notes": ["SiH3F* is taken as it lands from the gas, with no full bond from its Si to the slab. A form with one may be much lower, and may be the one in which it lands on another face.", "In RPBE the reactant lies above the free molecule at this structure, so that method's rates here mean little."], "run_times": ["a search for a fragment's poses with the learned potential PET-MAD (95 atoms): 305 s on 16 vCPUs (AMD EPYC).", "a search for a step's saddles with the learned potential PET-MAD (95 atoms): 2,678 s on 16 vCPUs (AMD EPYC).", "rev-vdW-DF2 search for a saddle and its ends in our DFT code, with the learned potential PET-MAD choosing the steps, 2 runs (95 atoms): 914 to 2,003 s each on 16 vCPUs (AMD EPYC).", "rev-vdW-DF2 relaxation of a slab in our DFT code (90 atoms): 40 s on 16 vCPUs (AMD EPYC).", "rev-vdW-DF2 single point on a slab in our DFT code, with a search for lower electronic states, 3 runs (90 to 95 atoms): 27 to 390 s each on 16 vCPUs (AMD EPYC).", "r²SCAN+rVV10 single point on a slab in our DFT code, with a search for lower electronic states, 2 runs (90 to 95 atoms): 126 to 199 s each on 16 vCPUs (AMD EPYC).", "optB88-vdW single point on a slab in our DFT code, with a search for lower electronic states, 2 runs (90 to 95 atoms): 44 to 94 s each on 16 vCPUs (AMD EPYC).", "RPBE single point on a slab in our DFT code, with a search for lower electronic states, 2 runs (90 to 95 atoms): 29 to 62 s each on 16 vCPUs (AMD EPYC).", "searches for saddles and their ends with a learned potential, and not DFT (95 atoms): 19 s on one shared H100.", "rev-vdW-DF2 force constants of an adsorbate by finite differences in our DFT code (95 atoms): 557 s on 16 vCPUs (AMD EPYC)."]}